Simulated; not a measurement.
{"step": "CHNH2* → NH2* + CH*", "face": "Ti₅Si₃(0001)", "about": "Part of a network of reactions for the thermal atomic layer deposition of Ti5Si3 on itself. The slab was cut from the crystal at rev-vdW-DF2's lattice (a = 7.444, c = 5.105 Å), and is 7.7 Å thick, with its lowest 53% of atoms held and Si and Ti outermost. In rev-vdW-DF2 it had the lowest surface energy of 13 endings of 3 low-index faces that aren't polar, each in its smallest cell, at chemical potentials midway between those of the film's equilibria with its two neighbouring solids. It's a magnet in rev-vdW-DF2, with up to 0.3 μB on an atom, and the learned potentials that proposed its structures take no spin. In rev-vdW-DF2's tests of this slab with Cl, CO and an adatom, a finer k-mesh than the energies' moved an energy of adsorption by up to 0.005 eV (0.2%), and more held layers by 0.08 eV (3.8%), where the percentages are of those energies' mean size. The moments lie in the slab's held underside, and the calculated crystal has none. They vary by a few μB a cell with the method and the k-mesh, at little cost in energy. r²SCAN+rVV10 would make the clean slab a stronger magnet, and 10 meV an atom lower than without spin, but that state isn't used.", "method": "Plane-wave PAW DFT in our DFT code. rev-vdW-DF2 made the structures and vibrations, from starts that learned potentials proposed, and r²SCAN+rVV10, optB88-vdW and RPBE are single points on those structures. optB88-vdW is close kin to rev-vdW-DF2, so their agreement shows little, and RPBE has no dispersion, so it binds large fragments too weakly. A star marks what is adsorbed. Each fragment is alone in its cell on a clean face, where a film that grows is crowded and rough. Energies are electronic, with no zero-point energy unless they say so. The slab is Ti54Si36, with its lowest 48 atoms held, in a cell of 1.44 nm² by 25 Å, with a dipole correction. Its k-mesh is 2×2 shifted for structures and 3×3 shifted for energies, which are extrapolated from a Gaussian smearing of 0.2 eV. Each energy had a search for lower electronic states. rev-vdW-DF2's also tested for a magnet, and the other methods have spin only where it found one. Wavenumbers are with the slab held still, so by the reduced mass the stretch of a bond to one of its atoms is too low, by up to about half where that atom is much the lighter. Reactants and products are each at their lowest found, and apart, from runs that aren't among those timed here. Atoms count as bonded within 1.22 times the sum of their covalent radii plus 0.1 Å, and hollows of different stacking aren't told apart.", "search": "The learned potential PET-MAD began 18 scans and 40 guesses with the bonds half made, and refined the lowest, which it also tried at 24 other places. Another learned potential climbed from 32 copies of the lowest tops. DFT tried 1 of the lowest paths, and a lower one may exist. Moves between sites and conformers are taken to be faster than the step. One calculator jumped between all these structures, which is the likely cause of any warning on its trajectory's energy.", "known_errors": ["Against 15 barriers of small molecules on Ru, Rh, Ir and NiAl, derived from measurements (three are those of functionals that match molecular beams, one of them RPBE), the mean absolute error was 0.41 eV (46% of the mean size) in rev-vdW-DF2, 0.50 (55%) in r²SCAN+rVV10, 0.35 (39%) in optB88-vdW and 0.16 (18%) in RPBE. On average rev-vdW-DF2 put the 7 from the gas 0.56 eV (77%) too low, the 5 splittings on the surface 0.29 eV (31%) too low and the 3 recombinations 0.28 eV (22%) too high. In rev-vdW-DF2, 29 differences between them of over 0.2 eV (0.87 on average) were 58% off, and 86% had the right sign. So rev-vdW-DF2 missed our pass mark (0.2 eV and 25%, with differences under 50% off and 85% right in sign). RPBE met it. Trends between faces are barely tested. No measured case had a halogen, a precursor or a large ligand, or was on Mo or a silicide.", "A random 162 steps were searched again on PET-MAD alone, about three times as hard and from another seed. In rev-vdW-DF2 its top was over 0.1 eV lower (about 14% of a typical barrier) in 24, and that much higher in 11. Only 10 of the lower ones were converged saddles that lead to the products, and those were at most 0.5 eV lower.", "As a test of the program alone, VASP made r²SCAN+rVV10 single points on the same structures for 1099 steps of smaller fragments without spin. Its barriers differed from our DFT code's by a mean 0.004 eV (0.6% of their mean size), and by at most 0.03."], "outcome": "The top is a saddle that was converged on DFT's forces, with a negative curvature along its mode. DFT relaxations from its two sides gave the structures before and after it. Those could stop at 0.05 eV/Å, so either may be a shelf and no true minimum.", "top_above_the_reactants_eV": {"rev-vdW-DF2": 0.72, "r²SCAN+rVV10": 0.74, "optB88-vdW": 0.66, "RPBE": 0.67, "range": "0.08 eV, 11% of their mean size (0.08 eV without RPBE)"}, "reaction_energy_eV": {"rev-vdW-DF2": -1.07, "r²SCAN+rVV10": -1.17, "optB88-vdW": -1.11, "RPBE": -0.95, "range": "0.22 eV, 20% of their mean size (0.10 eV without RPBE)", "signs": "agree"}, "rates": {"about": "By transition-state theory, at kT/h over the highest in free energy of the top and the two sides, with no tunnelling, diffusion or count of equivalent paths. Where two fragments meet, a constant is per site, and is to be multiplied by both coverages. The adsorbate's atoms vibrate harmonically on a rigid slab, with imaginary modes and those under 50 cm⁻¹ raised to that, which understates the entropy of what is loosely bound.", "°C": [200, 300, 400], "forward": {"rev-vdW-DF2_zero_point_change_to_the_top_eV": -0.12, "rev-vdW-DF2_prefactor_over_the_top_at_300_°C_per_s": "2.3e+13", "log10_rate_constant_per_s": {"rev-vdW-DF2": [6.8, 8.1, 8.9], "r²SCAN+rVV10": [6.7, 8.0, 8.9], "optB88-vdW": [7.4, 8.6, 9.4], "RPBE": [7.4, 8.6, 9.4], "range": [0.7, 0.6, 0.5], "range_without_RPBE": [0.7, 0.6, 0.5]}}, "backward": {"rev-vdW-DF2_zero_point_change_to_the_top_eV": 0.02, "rev-vdW-DF2_prefactor_over_the_top_at_300_°C_per_s": "6.7e+12", "log10_rate_constant_per_s": {"rev-vdW-DF2": [-6.5, -3.1, -0.7], "r²SCAN+rVV10": [-7.8, -4.1, -1.6], "optB88-vdW": [-6.3, -3.0, -0.6], "RPBE": [-4.6, -1.6, 0.6], "range": [3.2, 2.5, 2.2], "range_without_RPBE": [1.5, 1.1, 1.0]}}}, "in_rev-vdW-DF2": {"apart": {"CHNH2*": "C to 3 Ti; H to 1 Ti; N to 1 Ti", "CH*": "C to 1 Si and 3 Ti", "NH2*": "N to 3 Ti"}, "along_the_path": {"before": {"eV_against_the_top_on_the_structures_mesh": -0.73, "parting_C1–N3_Å": 1.46, "bonded": "C to 3 Ti; H to 1 Ti; N to 1 Ti"}, "top": {"eV_against_the_top_on_the_structures_mesh": 0.0, "parting_C1–N3_Å": 2.05, "bonded": "C to 3 Ti; N to 1 Ti"}, "after": {"eV_against_the_top_on_the_structures_mesh": -0.74, "parting_C1–N3_Å": 3.27, "bonded": "C to 1 Si and 3 Ti; N to 1 Ti"}}, "at_the_top": {"bonds_to_the_slab_Å": {"C1–Ti(s)": [2.03, 2.12, 2.31], "N3–Ti(s)": [1.98]}, "own_bonds_Å": {"C1–H2": 1.11, "N3–H4": 1.02, "N3–H5": 1.02}, "bader_charge_e": -1.22, "bader_charges_e": {"C1": -0.94, "H2": 0.02, "N3": -1.05, "H4": 0.36, "H5": 0.38}, "work_function_eV": {"clean": 4.54, "with_it": 4.22}, "d_band_centre_of_the_bonded_atoms_when_clean_eV": 0.95, "moment_of_the_cell_μB": {"clean": 2.07, "with_it": 2.39}, "largest_move_of_a_slab_atom_Å": 0.29, "wavenumbers_cm-1": "395i 154 229 317 378 442 488 497 633 670 905 1472 2875 3392 3499", "structure_Å": "C1 0.00 0.00 1.07; H2 -0.52 0.45 1.95; N3 0.01 -1.81 2.03; H4 -0.82 -1.83 2.63; H5 0.85 -1.73 2.60; Ti(s) -0.04 -2.08 0.07; Ti(s) -1.59 0.56 -0.20; Ti(s) 1.54 0.58 -0.12"}}, "doubts": ["Some of these results are doubtful; see the notes after them."], "notes_on_the_results": {"doubts": ["CHNH2* has no spin in r²SCAN+rVV10, which would make the slab a stronger magnet. Its energy includes rev-vdW-DF2's change with spin less the clean slab's, of -0.02 eV.", "CHNH2* had the program's warning on its electronic state: unconfirmed state.", "CH* has no spin in r²SCAN+rVV10, which would make the slab a stronger magnet. Its energy includes rev-vdW-DF2's change with spin less the clean slab's, of -0.02 eV.", "CH* had the program's warning on its electronic state: unconfirmed state.", "NH2* has no spin in r²SCAN+rVV10, which would make the slab a stronger magnet. Its energy includes rev-vdW-DF2's change with spin less the clean slab's, of -0.04 eV.", "NH2* had the program's warning on its electronic state: unconfirmed state.", "The top has no spin in r²SCAN+rVV10, which would make the slab a stronger magnet. Its energy includes rev-vdW-DF2's change with spin less the clean slab's, of -0.02 eV.", "The top had the program's warning on its electronic state: unconfirmed state."]}, "run_times": ["a search for a fragment's poses with the learned potential PET-MAD (95 atoms): 291 s on 16 vCPUs (Intel Xeon).", "a search for a step's saddles with the learned potential PET-MAD (95 atoms): 974 s on 16 vCPUs (Intel Xeon).", "rev-vdW-DF2 search for a saddle and its ends in our DFT code, with the learned potential PET-MAD choosing the steps (95 atoms): 1,743 s on 16 vCPUs (AMD EPYC).", "rev-vdW-DF2 relaxation of a slab in our DFT code (90 atoms): 360 s on 16 vCPUs (AMD EPYC).", "rev-vdW-DF2 single point on a slab in our DFT code, with a search for lower electronic states, 5 runs (90 to 95 atoms): 38 to 9,352 s each on 16 vCPUs (AMD EPYC, Intel Xeon).", "r²SCAN+rVV10 single point on a slab in our DFT code, with a search for lower electronic states, 2 runs (90 to 95 atoms): 334 to 501 s each on 16 vCPUs (Intel Xeon).", "optB88-vdW single point on a slab in our DFT code, with a search for lower electronic states, 2 runs (90 to 95 atoms): 889 to 1,529 s each on 16 vCPUs (AMD EPYC).", "RPBE single point on a slab in our DFT code, with a search for lower electronic states, 2 runs (90 to 95 atoms): 853 to 1,175 s each on 16 vCPUs (AMD EPYC).", "searches for saddles and their ends with a learned potential, and not DFT (95 atoms): 18 s on one shared H100.", "rev-vdW-DF2 force constants of an adsorbate by finite differences in our DFT code (95 atoms): 1,613 s on 16 vCPUs (Intel Xeon)."]}